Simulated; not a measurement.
{"formula": "KY(BH4)4", "space_group": "Cmcm", "property": "Seebeck coefficient against doping and temperature", "of": {"carriers": "holes"}, "method": {"name": "Boltzmann equation at a constant relaxation time, on r²SCAN's bands with spin–orbit coupling", "program": "The DFT code and BoltzTraP2 26.3.1", "known_error": "In our only tests with gaps over 1 eV in r²SCAN, on three oxides and TiCoSb, whose gaps reach 2.2 eV, it fell short of all 14 measured coefficients, typically by a third. Our checks add no k-points between the lines that a note describes, so a value can occasionally be off by several times what they show, above all where many bands cross near an edge, as in a supercell."}, "notes": ["Each mass is that of one parabolic band with as many holes and the same conductivity or Seebeck coefficient.", "The values without an axis are for grains of all orientations side by side.", "While one sign of carrier conducts, the coefficient depends on how the relaxation time changes with energy, and not on its length. The second set of values has scattering in proportion to the density of states, which in doped crystals missed measurements by more, nearly always falling short, and sometimes had the wrong sign.", "Doping only moves the Fermi level in the static crystal's bands, which is crude at 10²¹ per cm³. Phonon drag and polarons are left out, and whether the crystal can be so doped or so heated isn't calculated.", "The remaining notes are on the crystal's structure and ground state.", "The gap in r²SCAN is typically 20 to 30% too narrow, by our tests."], "caution": "Some of these results are doubtful; see the notes after them.", "values": {"net_doping_per_cm3": [1e+18, 1e+19, 1e+20, 1e+21], "seebeck_coefficient_microvolt_per_K": {"300 K": [696, 499, 307, 142], "600 K": [794, 596, 398, 206], "900 K": [834, 636, 437, 240]}, "seebeck_coefficient_with_scattering_by_density_of_states_microvolt_per_K": {"300 K": [588, 391, 198, 49], "600 K": [712, 514, 318, 134], "900 K": [777, 578, 381, 189]}, "seebeck_coefficient_by_axis_microvolt_per_K": {"a": {"300 K": [675, 478, 289, 156], "600 K": [795, 596, 399, 209], "900 K": [830, 631, 433, 235]}, "b": {"300 K": [695, 497, 303, 119], "600 K": [773, 574, 376, 181], "900 K": [816, 617, 419, 222]}, "c": {"300 K": [711, 514, 320, 146], "600 K": [804, 606, 408, null], "900 K": [null, null, null, null]}}, "conductivity_over_relaxation_time_1e18_per_ohm_m_s": {"300 K": [0.0057, 0.057, 0.54, 4.3], "600 K": [0.0031, 0.031, 0.31, 2.8], "900 K": [0.0022, 0.022, 0.21, 2.0]}, "conductivity_over_relaxation_time_by_axis_1e18_per_ohm_m_s": {"a": {"300 K": [0.0051, 0.05, 0.47, 3.2], "600 K": [0.0027, 0.027, 0.26, 2.3], "900 K": [0.0018, 0.018, 0.18, 1.7]}, "b": {"300 K": [0.0044, 0.044, 0.43, 3.3], "600 K": [0.0022, 0.022, 0.21, 1.8], "900 K": [0.0014, 0.014, 0.13, 1.2]}, "c": {"300 K": [0.0076, 0.076, 0.74, 6.2], "600 K": [0.0046, 0.046, 0.45, null], "900 K": [null, null, null, null]}}, "fermi_level_below_the_valence_band_top_eV": {"300 K": [-0.14, -0.08, -0.02, 0.05], "600 K": [-0.36, -0.24, -0.12, 0.0], "900 K": [-0.61, -0.43, -0.25, -0.06]}, "conductivity_mass_in_electron_masses": {"300 K": [5.0, 5.0, 5.2, 6.6], "600 K": [9.0, 9.0, 9.1, 10], "900 K": [13, 13, 13, 14]}, "seebeck_mass_in_electron_masses": {"300 K": [4.8, 4.8, 5.0, 5.6], "600 K": [5.1, 5.1, 5.1, 5.0], "900 K": [4.7, 4.7, 4.6, 4.5]}, "highest_power_factor_over_relaxation_time_1e10_W_per_m_K2_s": {"300 K": 8.7, "600 K": 12, "900 K": 12}, "doping_at_that_power_factor_per_cm3": {"300 K": 8e+20, "600 K": 1e+21, "900 K": 1e+21}, "seebeck_coefficient_at_that_power_factor_microvolt_per_K": {"300 K": 159, "600 K": 206, "900 K": 240}, "gap_of_these_bands_eV": 6.51}, "structure": {"cell": {"a": 8.332, "b": 12.536, "c": 9.647}, "sites": [["K", "4a", 0, 0, 0], ["Y", "4c", 0, 0.3638, 0.25], ["B", "8f", 0, 0.2552, 0.0373], ["B", "8g", 0.2403, 0.4817, 0.25], ["H", "8f", 0, 0.2055, 0.5686], ["H", "8f", 0, 0.3516, 0.013], ["H", "8g", 0.1456, 0.04, 0.25], ["H", "8g", 0.2206, 0.8868, 0.25], ["H", "16h", 0.1192, 0.2367, 0.11], ["H", "16h", 0.1561, 0.4971, 0.1473]], "relaxed_in": "r²SCAN", "starting_structure": "a calculated one from the Materials Project"}, "ground_state": {"method": "r²SCAN", "program": "dft", "energy_above_hull_meV_per_atom": 6, "magnetic_order": "none"}, "notes_on_the_results": {"notes": ["The bands have a gap of 6.51 eV, against a gap of 6.52 eV without spin–orbit coupling.", "Within 0.3 eV of their top, the valence bands have maxima at the zone-boundary point k = (0, 1, 0) (one valley), at the zone-boundary point k = (0, 1, 0) (one valley, 0.08 eV lower), at the zone-boundary point k = (0, 0, 0.5) (one valley, 0.10 eV lower), at the zone-boundary point k = (0, 1, 0) (one valley, 0.14 eV lower) and further off at other points. Here k is in the reciprocal axes of the conventional cell. Valleys with a barrier of under 15 meV between them count as one. Where two bands cross, the interpolation can make the crossing look like a valley.", "The sums count the calculated bands' states within 1.2 eV of the band edges, with BoltzTraP2's limit on the Fermi function's argument (fd._FD_XMAX) set to 60. For the second set, our script finds the mean squared velocity at each energy in bins of 0.005 meV, on up to eight randomly shifted k-meshes.", "BoltzTraP2 interpolated the bands from 249 k-points that symmetry leaves distinct, and misses further points near the edges by about 1 meV. The crystal's lattice planes lie up to 9.6 Å apart, so each k-point near a band edge was put on a line of 12 across the zone, at right angles to those planes. As a check, the sums were repeated with lines of half as many, and with a Fourier series that is smoother from one line to the next, each time with other random shifts. That changes the given tables of Seebeck coefficients and conductivities by 5% or less, with a coefficient's size taken as at least 86 μV/K and at most 500. Any that it changes by over 5%, or doesn't give, is null, as is an axis's coefficient wherever its conductivity is. So is any mass or power factor that rests on one, or itself changes by over 10%, or whose best doping isn't settled.", "The highest power factor is sought among the dopings of 10¹⁷ to 10²¹ per cm³ that give the coefficient the carriers' own sign, and leave the Fermi level within 0.5 eV of the gap. At 600 and 900 K it is still rising at one of those limits."]}, "run_times": {"this_property": ["r²SCAN+SOC single point with band energies, 3 runs (44 atoms, 3×3×3 k-mesh): from 8 s (bands at 9 k-points) to 42 s (bands at 88 k-points) on 16 vCPUs, summing to 62 s.", "r²SCAN+SOC single point with band energies (44 atoms, 3×3×3 k-mesh, bands at 166 k-points): 3.8 min on 16 vCPUs (Intel Xeon).", "BoltzTraP2, band interpolation and Boltzmann transport, 3 runs (44 atoms, 29 bands): from 30 s (249 irreducible k-points) to 37 s (147 irreducible k-points) on 4 vCPUs (AMD EPYC), summing to 99 s.", "BoltzTraP2, band interpolation and search for valleys (44 atoms, 29 bands, 89 irreducible k-points): 2 s on 4 vCPUs (AMD EPYC).", "Together these used 83 vCPU-minutes."]}}